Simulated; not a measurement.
{"formula": "TbMnO3", "space_group": "Pnma", "property": "the optical frequencies, with the atoms that move in each", "method": {"name": "lattice dynamics at Γ, starting from the crystal as relaxed in r²SCAN+rVV10", "program": "our DFT code", "run_in": "r²SCAN+rVV10", "as_run": ["Our DFT code calculated the vibrations at Γ from displacements in r²SCAN+rVV10, for the relaxed crystal, in its magnetic order."], "in_general": "The harmonic frequencies at the zone centre of the primitive cell are calculated in the ground state's own method and magnetic order, for a metal or an insulator. They leave out the longitudinal shift, anharmonicity and the rest of the zone, so they can't show that a crystal is stable. Against 15 or more crystals' measurements, r²SCAN's and HSE06's highest frequency was typically 2 or 3% off, more if soft. Our DFT code gives the force constants, or VASP the forces on displaced atoms, from which our own scripts take them. The scripts impose the crystal's symmetry and the acoustic sum rule, and find the modes.", "caveats": ["Our PAW files hold the 4f electrons of Tb in the core, as those of a trivalent ion, so its 4f moments and levels are left out unless a method treats that shell by name."]}, "notes": ["Our DFT code calculated the vibrations at Γ from displacements in r²SCAN+rVV10, for the relaxed crystal, in its magnetic order."], "values": {"lowest_optical_vibration_at_Γ_in_cm⁻¹": 88, "highest_vibration_at_Γ_without_the_longitudinal_shift_in_cm⁻¹": 656}, "structure": {"cell": {"a": 5.807, "b": 7.359, "c": 5.252}, "sites": [["Tb", "4c", 0.0833, 0.25, 0.4811], ["Mn", "4a", 0, 0, 0], ["O", "4c", 0.4669, 0.25, 0.6087], ["O", "8d", 0.1764, 0.5524, 0.7024]], "relaxed_in": "r²SCAN+rVV10", "starting_structure": "a measured one from the Crystallography Open Database"}, "notes_on_the_results": {"notes": ["Optical vibrations at Γ in cm⁻¹, each with the element that has the largest share of its kinetic energy: 88 (85% Tb), 102 (78% Tb), 115 (98% Tb), 116 (97% Tb), 122 (77% Tb), 141 (98% Tb), 143 (95% Tb), 162 (94% Tb), 168 (99% Tb), 171 (57% Mn), 177 (58% Mn), 188 (60% Mn), 188 (37% Tb), 202 (80% Mn), 206 (57% Mn), 234 (73% Mn), 265 (48% Mn), 268 (68% Mn), 283 (98% O), 287 (96% O), 287 (46% O), 287 (66% Mn), 312 (58% O), 314 (99% O), 321 (99% O), 329 (84% O), 329 (92% O), 331 (73% O), 336 (99% O), 337 (98% O), 343 (60% O), 350 (97% O), 361 (53% O), 377 (75% O), 382 (97% O), 386 (100% O), 389 (85% O), 399 (74% Mn), 456 (100% O), 458 (100% O), 465 (86% O), 465 (99% O), 477 (100% O), 504 (87% O), 510 (100% O), 517 (77% O), 523 (99% O), 524 (98% O), 531 (77% O), 535 (71% O), 564 (77% O), 567 (78% O), 572 (100% O), 586 (87% O), 588 (100% O), 596 (88% O), 656 (98% O). In a polar crystal these are the transverse frequencies.", "Each element's frequency in cm⁻¹, if one of its atoms moved in every primitive cell, all in step, with the other atoms held, as a root mean square over sites and directions: Tb 151, Mn 316 and O 435. The root mean square of all the frequencies at Γ, with the three acoustic ones as zero, is 372 cm⁻¹."]}, "run_times": {"this_calculation": ["Our DFT code, r²SCAN+rVV10 finite-difference Γ-point phonons with their ground state (20 atoms, 96 k-points, spin-polarised): 25 min on 16 vCPUs (Intel Xeon)."]}}